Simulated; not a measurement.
{"material": "amorphous Co₅₆Al₁₉Ga₁₄Zr₁₁", "nominal_atomic_percent": {"Al": 19.0, "Co": 56.0, "Ga": 14.0, "Zr": 11.0}, "how_its_cells_were_made": "The learned potential PET-OMat-S 1.0 cooled 4 melts of about 100 atoms (starting temperature 1800 to 2200 K) at 20 to 24 K/ps, with its pressure corrected to DFT's, to 45% of their starting temperature, and then to 300 K in a few ps. VASP, in r²SCAN at one k-point, with collinear spin from a ferromagnetic start, then relaxed each glass's atoms and volume at 0 K. So fast a quench leaves more disorder than a real glass has, and the composition may really crystallise or unmix.", "cell": "Number 1 of 4. One cell's values scatter about the glass's.", "atoms_in_the_cell": {"Al": 19, "Co": 55, "Ga": 14, "Zr": 11}, "structure": {"method": "A learned potential's quench, relaxed in r²SCAN by VASP.", "cubic_cell_side_angstrom": 10.956, "positions_angstrom": {"Al": [[4.75, 10.58, 0.37], [2.74, 8.72, 7.14], [4.46, 5.67, 9.35], [6.62, 8.81, 8.69], [7.5, 7.83, 6.44], [10.55, 9.0, 9.06], [6.95, 9.0, 0.32], [4.72, 4.34, 4.97], [6.27, 4.48, 1.18], [2.74, 10.01, 2.06], [1.12, 7.48, 5.34], [6.66, 7.02, 2.05], [4.5, 0.41, 5.86], [6.91, 5.92, 8.19], [5.45, 0.02, 2.87], [9.38, 7.86, 2.47], [3.11, 7.54, 2.97], [5.53, 1.97, 8.1], [10.76, 3.51, 4.38]], "Co": [[5.39, 4.34, 7.29], [0.8, 7.11, 8.07], [4.85, 7.37, 7.77], [6.74, 4.63, 3.67], [7.59, 3.55, 8.08], [8.5, 10.44, 9.6], [8.43, 6.59, 0.58], [5.56, 1.98, 0.78], [5.24, 9.05, 6.25], [10.75, 0.09, 10.39], [2.72, 7.62, 9.23], [7.47, 2.21, 10.2], [3.69, 7.24, 5.3], [9.32, 8.84, 0.23], [8.65, 7.4, 9.02], [0.78, 7.64, 2.86], [8.86, 9.63, 7.25], [6.38, 6.72, 10.4], [7.43, 9.4, 2.68], [9.63, 8.58, 4.86], [4.67, 2.03, 3.93], [8.54, 2.96, 4.1], [4.1, 3.85, 2.65], [4.41, 10.13, 8.46], [0.74, 3.94, 0.17], [6.3, 0.15, 9.63], [3.71, 2.7, 6.25], [10.59, 1.35, 3.15], [5.86, 6.26, 5.77], [9.61, 5.25, 8.19], [0.22, 9.38, 6.61], [9.85, 7.28, 6.86], [6.6, 10.7, 7.11], [1.63, 2.14, 9.74], [4.89, 8.62, 1.73], [4.86, 6.02, 3.24], [1.43, 3.33, 2.34], [0.83, 4.33, 8.58], [3.43, 1.35, 1.66], [3.36, 3.45, 8.58], [4.42, 6.2, 0.83], [8.55, 5.37, 2.59], [5.8, 3.79, 9.8], [0.15, 5.23, 6.29], [4.68, 8.41, 10.22], [7.4, 0.47, 0.87], [9.89, 3.0, 6.88], [6.54, 2.5, 2.7], [2.17, 5.74, 1.47], [1.89, 10.92, 6.23], [4.13, 1.45, 9.94], [7.76, 7.01, 4.2], [2.66, 7.93, 0.59], [10.19, 6.24, 4.36], [2.18, 5.61, 10.0]], "Ga": [[5.61, 8.29, 4.05], [0.17, 0.5, 8.04], [7.49, 10.01, 5.02], [8.29, 1.22, 7.87], [3.16, 9.55, 4.67], [1.0, 1.37, 1.08], [10.89, 5.31, 2.22], [0.56, 8.99, 0.89], [2.91, 1.14, 7.93], [1.35, 2.98, 6.55], [8.21, 4.7, 10.19], [8.12, 0.77, 3.25], [9.64, 10.81, 1.51], [0.46, 9.96, 3.83]], "Zr": [[3.39, 3.61, 0.28], [2.12, 5.1, 4.07], [6.75, 2.17, 5.61], [2.13, 1.43, 4.01], [9.2, 2.97, 1.57], [10.01, 2.62, 9.49], [8.36, 4.92, 5.81], [9.92, 0.76, 5.49], [10.79, 6.43, 10.53], [2.8, 5.61, 7.07], [2.2, 10.35, 10.02]]}}, "density": {"method": "The volume that VASP's r²SCAN gave after the learned potential's quench.", "known_error": "Against 31 measured amorphous metals it was 3% high on average, and its root-mean-square error in a change was 9%.", "g_per_cm3": 7.24}}